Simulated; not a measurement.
{"formula": "Ca3V2Si3O12", "space_group": "P-1", "property": "effective masses", "method": {"name": "r²SCAN+U without spin–orbit coupling or phonons, as the bare bands' conductivity masses, averaged over each edge's carriers at 300 K", "program": "The DFT code and BoltzTraP2 26.3.1"}, "notes": ["A carrier's mass is the harmonic mean over directions.", "The distance to the next band is the least at one k-point, among the states within 0.1 eV of the edge.", "A density-of-states mass is that of one band with both spins which would hold as many carriers.", "The moments are held in their order, which a real crystal may have lost at 300 K. Another order, even of nearly the same energy, can halve or double a heavy mass.", "These masses can depend strongly on the U, and with the same U two codes differed by a quarter in one of our tests. Real carriers in such a crystal may hop as small polarons, which are left out.", "The remaining notes are on the crystal's structure and ground state.", "In our tests on oxides, the gap in r²SCAN with a U missed measured ones by 0.5 eV on average, and was about as often too wide as too narrow.", "r²SCAN+U can choose the wrong magnetic order, or give one to a crystal that really has none.", "With a U, an order of the d orbitals can distort a crystal far more than it really does."], "caution": "Some of these results are doubtful; see the notes after them.", "structure": {"cell": {"a": 10.438, "b": 10.456, "c": 10.463, "alpha": 109.35, "beta": 109.55, "gamma": 109.42}, "sites": [["Ca", "2i", 0.1234, 0.2468, 0.3733], ["Ca", "2i", 0.1233, 0.3751, 0.7495], ["Ca", "2i", 0.2504, 0.874, 0.6253], ["Ca", "2i", 0.2517, 0.3761, 0.1258], ["Ca", "2i", 0.3763, 0.1261, 0.2513], ["Ca", "2i", 0.3756, 0.7499, 0.1254], ["V", "1a", 0, 0, 0], ["V", "1b", 0, 0, 0.5], ["V", "1c", 0, 0.5, 0], ["V", "1d", 0.5, 0, 0], ["V", "1e", 0.5, 0.5, 0], ["V", "1f", 0.5, 0, 0.5], ["V", "1g", 0, 0.5, 0.5], ["V", "1h", 0.5, 0.5, 0.5], ["Si", "2i", 0.1247, 0.7499, 0.8754], ["Si", "2i", 0.125, 0.8757, 0.2509], ["Si", "2i", 0.2504, 0.1249, 0.8754], ["Si", "2i", 0.2499, 0.6251, 0.3752], ["Si", "2i", 0.3749, 0.6248, 0.7495], ["Si", "2i", 0.3755, 0.2503, 0.625], ["O", "2i", 0.0085, 0.2028, 0.1152], ["O", "2i", 0.0091, 0.3028, 0.8914], ["O", "2i", 0.0864, 0.7022, 0.6951], ["O", "2i", 0.0877, 0.8851, 0.3941], ["O", "2i", 0.1063, 0.6166, 0.4102], ["O", "2i", 0.1085, 0.9906, 0.697], ["O", "2i", 0.1162, 0.6078, 0.914], ["O", "2i", 0.118, 0.0106, 0.2067], ["O", "2i", 0.1944, 0.4908, 0.6067], ["O", "2i", 0.195, 0.2033, 0.5877], ["O", "2i", 0.2034, 0.5874, 0.1947], ["O", "2i", 0.2035, 0.1161, 0.009], ["O", "2i", 0.2956, 0.4906, 0.3837], ["O", "2i", 0.2974, 0.305, 0.9126], ["O", "2i", 0.305, 0.8925, 0.0084], ["O", "2i", 0.3054, 0.9117, 0.2972], ["O", "2i", 0.383, 0.5864, 0.8921], ["O", "2i", 0.3839, 0.2973, 0.4914], ["O", "2i", 0.3933, 0.8031, 0.5093], ["O", "2i", 0.3945, 0.0886, 0.8856], ["O", "2i", 0.41, 0.8033, 0.7945], ["O", "2i", 0.412, 0.1066, 0.615], ["O", "2i", 0.4904, 0.3836, 0.2943], ["O", "2i", 0.4905, 0.6081, 0.1963]], "relaxed_in": "r²SCAN+U (U = 1 eV on V)", "starting_structure": "a calculated one from the Materials Project"}, "values": {"electron_mass_mₑ": 15, "electron_masses_by_direction_mₑ": {"at 6° from [110]": 8.1, "at 7° from [011]": 18, "at 4° from [101]": 38}, "electron_density_of_states_mass_mₑ": 6.0, "effective_density_of_conduction_states_at_300_K_per_cm3": 3.7e+20, "conduction_bottom_at": "Γ", "distance_to_the_next_conduction_band_of_its_spin_eV": 0.0, "distance_to_the_conduction_bottom_of_the_other_spin_eV": 1.28, "hole_mass_mₑ": 8.0, "hole_masses_by_direction_mₑ": {"at 10° from a": 5.6, "at 9° from the normal to the ab plane": 9.3, "at 14° from b": 11}, "hole_density_of_states_mass_mₑ": 3.5, "effective_density_of_valence_states_at_300_K_per_cm3": 1.6e+20, "valence_top_at": "Γ", "distance_to_the_next_valence_band_of_its_spin_eV": 0.0, "distance_to_the_valence_top_of_the_other_spin_eV": 2.19}, "ground_state": {"method": "r²SCAN+U", "program": "dft", "energy_above_hull_meV_per_atom": 0, "magnetic_order": "ferromagnetic", "kind_of_order_is_decided_in_this_method": false}, "notes_on_the_results": {"notes": ["The gap of these bands, 1.35 eV, is well under HSE06's, 3.01, but HSE06 can overstate the gaps of such compounds, so either may be the nearer.", "The remaining notes are on the crystal's structure and ground state.", "The crystal's structure is within 0.1 Å of space group Ia-3d.", "The crystal's relaxation began in space group Ia-3d with 80 atoms in the primitive cell, and didn't keep that symmetry.", "The magnetic order is undecided, since the lowest states are too close to rank with confidence.", "The gap depends on the order: in r²SCAN+U and on the same k-points, another state, with opposed spins and no net moment, has a gap that is 0.13 eV wider."], "on_the_method": {"known_error": "We have no test on magnets or on bands as narrow as its electrons' and holes', whose masses depend strongly on the functional and the U, and whose real carriers often hop as small polarons."}}, "run_times": {"this_property": ["r²SCAN+U single point with band energies, 8 runs (80 atoms, 4×4×4 k-mesh, spin-polarised): from 4.7 min (bands at 36 k-points) to 11 min (bands at 160 k-points) on 16 vCPUs (AMD EPYC), summing to 65 min.", "BoltzTraP2, band interpolation and Boltzmann transport (80 atoms, 22 bands, 303 irreducible k-points): 7 s on 4 vCPUs (AMD EPYC).", "Together these used 17 vCPU-hours."]}}